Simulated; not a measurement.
{"formula": "TlAl3(BO3)4", "space_group": "R32", "property": "effective masses", "method": {"name": "r²SCAN without spin–orbit coupling or phonons, as the bare bands' conductivity masses, averaged over each edge's carriers at 300 K", "program": "The DFT code and BoltzTraP2 26.3.1", "known_error": "We have no test on bands as narrow as its holes', whose masses depend strongly on the functional, and whose real carriers often hop as small polarons, while in our tests the electrons' masses of 12 semiconductors were 8% off HSE06's."}, "notes": ["A carrier's mass is the harmonic mean over directions.", "The distance to the next band is the least at one k-point, among the states within 0.1 eV of the edge.", "Values are capped at 50 mₑ. A heavier mass is only rough, and the interpolation's noise can make it far too light.", "Coordinates of k are in the reciprocal axes of the conventional cell.", "The remaining notes are on the crystal's structure and ground state.", "The gap in r²SCAN is typically 20 to 30% too narrow, by our tests."], "caution": "Some of these results are doubtful; see the notes after them.", "values": {"electron_mass_mₑ": 0.55, "electron_masses_by_direction_mₑ": {"in the ab plane": 0.52, "along c": 0.64}, "electron_density_of_states_mass_mₑ": 0.54, "effective_density_of_conduction_states_at_300_K_per_cm3": 9.9e+18, "conduction_bottom_at": "Γ", "distance_to_the_next_conduction_band_eV": "over 5", "hole_mass_mₑ": 8.2, "hole_masses_by_direction_mₑ": {"in the ab plane": 5.5, "along c": "over 50"}, "hole_density_of_states_mass_mₑ": 24, "effective_density_of_valence_states_at_300_K_per_cm3": 3e+21, "valence_top_at": "near k = (0.29, 0.38, 0.33)", "distance_to_the_next_valence_band_eV": 0.15}, "structure": {"cell": {"a": 9.303, "c": 7.169}, "sites": [["Tl", "3a", 0, 0, 0], ["Al", "9d", 0.557, 0, 0], ["B", "3b", 0, 0, 0.5], ["B", "9e", 0.4454, 0, 0.5], ["O", "9e", 0.5923, 0, 0.5], ["O", "9e", 0.8516, 0, 0.5], ["O", "18f", 0.0332, 0.2184, 0.1862]], "relaxed_in": "r²SCAN", "starting_structure": "a calculated one from the Alexandria database"}, "ground_state": {"method": "r²SCAN", "program": "dft", "energy_above_hull_meV_per_atom": 0, "magnetic_order": "none"}, "notes_on_the_results": {"notes": ["Electrons, whose edge lies at Γ: 0.52 mₑ in the ab plane and 0.64 along c, with a harmonic mean of 0.55. Their density-of-states mass, with all bands and valleys, is 0.54 mₑ. At the edge's own wavevector, the next band lies 5.79 eV higher. Among the states within 0.1 eV of the edge, that vertical distance falls to about 5.66 eV.", "Holes, whose edge lies at a point near k = (0.29, 0.38, 0.33): 5.53 mₑ in the ab plane and 330 along c, with a harmonic mean of 8.23. Their density-of-states mass, with all bands and valleys, is 24.2 mₑ. At the edge's own wavevector, the next band lies 0.47 eV lower. Among the states within 0.1 eV of the edge, that vertical distance falls to about 0.15 eV.", "HSE06 puts the valence top near k = (0.32, 0.32, 0), so the holes' masses may differ from these."]}, "run_times": {"this_property": ["r²SCAN single point with band energies, 2 runs (20 atoms, 4×4×4 k-mesh): 14 s (bands at 1 k-point) and 16 s (bands at 44 k-points) on 4 vCPUs (Intel Xeon).", "r²SCAN single point with band energies, 4 runs (20 atoms, 4×4×4 k-mesh): from 8 s (bands at 56 k-points) to 30 s (bands at 320 k-points) on 16 vCPUs, summing to 63 s.", "BoltzTraP2, band interpolation and Boltzmann transport (20 atoms, 5 bands, 333 irreducible k-points): 4 s on 4 vCPUs (AMD EPYC).", "Together these used 19 vCPU-minutes."]}}